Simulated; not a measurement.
{"formula": "Ra2GdSbO6", "space_group": "Fm-3m", "property": "electric field gradients and quadrupole couplings", "method": {"name": "r²SCAN", "program": "dft", "known_error": "In our tests on 74 crystals, none a known magnet or with a U, 83 quadrupole couplings lay typically 10% from the measured ones, but small ones can be far off, and in four salts with nearly degenerate d orbitals Fe's Mössbauer splittings were mostly 1.6 to 3 times too large."}, "notes": ["The gradients are for atoms at rest. Vzz is the tensor's principal value of largest size. A coupling is the size of eQVzz/h, for the isotope's tabulated quadrupole moment Q (Stone, IAEA, INDC(NDS)-0833, 2021).", "Spin–orbit coupling is left out, which can move the gradients at and beside Gd and Sb. In our tests it moved some heavy elements' by next to nothing, and Bi's in Bi₂Se₃ by over half.", "The gradients are those of the magnetic state, whose order, uneven filling of the orbitals or slight distortion can give a site a gradient or an asymmetry that the structure's symmetry forbids. Where it makes a site's atoms differ, the largest is given. An NQR line leaves out the hyperfine field of that order, which would split it.", "The remaining notes are on the crystal's structure and ground state.", "Nearly all the compounds of Ra from which the hull is built are copies of like elements' compounds, so a missing competing phase is likelier than usual.", "The gap in r²SCAN is typically 20 to 30% too narrow, by our tests.", "r²SCAN can choose the wrong magnetic order, or give one to a crystal that really has none."], "caution": "The crystal's structure or ground state is in some doubt; see the notes after the results.", "values": {"sites": {"Ra": {"Vzz_1e21_V_per_m2": 0.0}, "Gd": {"Vzz_1e21_V_per_m2": 0.0}, "Sb": {"Vzz_1e21_V_per_m2": 0.0}, "O": {"Vzz_1e21_V_per_m2": 7.16, "asymmetry": 0.0, "Vzz_axis": "along ⟨100⟩ (towards a neighbouring Sb)", "isotope": "17O", "quadrupole_coupling_size_MHz": 4.43, "highest_NQR_line_MHz": 1.33}}}, "structure": {"cell": {"a": 8.578}, "sites": [["Ra", "8c", 0.25, 0.25, 0.25], ["Gd", "4a", 0, 0, 0], ["Sb", "4b", 0.5, 0.5, 0.5], ["O", "24e", 0.2661, 0, 0]], "relaxed_in": "r²SCAN", "starting_structure": "a guess, made by putting other elements into another crystal's structure, with its cell estimated from like compounds, by learned potentials and a fit to DFT's volumes"}, "ground_state": {"method": "r²SCAN", "program": "dft", "energy_above_hull_meV_per_atom": 0, "magnetic_order": "ferromagnetic", "kind_of_order_is_decided_in_this_method": false}, "notes_on_the_results": {"notes": ["Among the atoms of O, Vzz lies along 3 different directions.", "By Löwdin's projections, O's p orbital along the axis of Vzz holds 1.54 electrons, and the two across it 1.75 each on average. These counts move charge from anions to cations, so they compare only between sites with like neighbours, and to about 0.03 electron. In our tests such counts followed large changes of a gradient, but not always those of about 10%.", "The remaining notes are on the crystal's structure and ground state.", "The magnetic order is undecided, since the lowest states are too close to rank with confidence.", "The gap depends on the order: in r²SCAN and on the same k-points, another state, with opposed spins and no net moment, has a gap that is 0.09 eV wider."]}, "run_times": {"this_property": ["r²SCAN single point with electric field gradients (10 atoms, 6×6×6 k-mesh, spin-polarised): 36 s on 4 vCPUs (Intel Xeon).", "r²SCAN single point (10 atoms, 6×6×6 k-mesh, spin-polarised): 40 s on 4 vCPUs (Intel Xeon).", "Together these used 5.1 vCPU-minutes."]}}